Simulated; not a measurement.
{"formula": "Zn8TeSe7", "space_group": "F-43m", "property": "Bader charges", "method": {"name": "r²SCAN, with Bader's analysis of the density", "program": "our DFT code", "known_error": "In our tests on over 100 crystals, our DFT code's and VASP's mean charges of an element differed by 0.01 e in the median, and by about 0.3 e at most, in perchlorates, where our DFT code's match a calculation with all the electrons."}, "notes": ["Sites are numbered by element in the order of the structure's list, and are given only where an element's atoms differ by 0.05 e or more.", "A Bader charge is not an oxidation state: in a salt it's usually smaller, and in an alloy it also counts how the atoms share the space.", "Our own script averages the atoms' charges, and gives any maximum of the density on a bond between two like atoms of a non-metal or metalloid to those atoms.", "The values leave out spin–orbit coupling.", "The remaining notes are on the crystal's structure and ground state.", "The gap in r²SCAN is typically 20 to 30% too narrow, by our tests.", "With spin–orbit coupling a gap in r²SCAN is usually too narrow, so it needn't be nearer the real one than the gap without."], "structure": {"cell": {"a": 11.449}, "sites": [["Zn", "16e", 0.1299, 0.1299, 0.1299], ["Zn", "16e", 0.6247, 0.6247, 0.6247], ["Te", "4a", 0, 0, 0], ["Se", "4b", 0.5, 0.5, 0.5], ["Se", "24g", 0.5005, 0.25, 0.25]], "relaxed_in": "r²SCAN", "starting_structure": "an ordered model of a disordered alloy, made by putting other elements into a structure from the Materials Project or the Crystallography Open Database and relaxing it with the learned potential PET-OMat"}, "values": {"mean_charges_e": {"Zn": 0.8, "Te": -0.6, "Se": -0.83}, "charges_of_unlike_sites_e": {"Zn1": 0.77, "Zn2": 0.84}, "mean_basin_volumes_Å3": {"Zn": 15.0, "Te": 36.8, "Se": 31.2}}, "ground_state": {"method": "r²SCAN", "program": "our DFT code", "energy_above_hull_meV_per_atom": 13, "magnetic_order": "none"}, "run_times": {"this_property": ["Our DFT code, r²SCAN single point with Bader charges (16 atoms, 5×5×5 k-mesh): 38 s on 4 vCPUs (Intel Xeon)."]}}